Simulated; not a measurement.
{"formula": "Nb2Fe3Ge", "space_group": "P6_3/mmc", "property": "band gap", "method": {"name": "HSE06, without phonons or spin–orbit coupling", "program": "dft", "known_error": "In our tests HSE06 closed several narrow gaps, of up to 0.3 eV, and an optical one of 0.75 eV. A zero can also be false where the real crystal has a lower symmetry."}, "notes": ["The remaining notes are on the crystal's structure and ground state.", "r²SCAN puts the magnetic metals Cr, Fe and Co too low in energy beside many of their compounds, so one that has been made can seem unstable, most of all where that element is among its competing phases.", "r²SCAN can give a metal moments that are too large, or that the real one lacks, and can choose the wrong order."], "values": {"band_gap_eV": 0.0}, "structure": {"cell": {"a": 4.856, "c": 8.151}, "sites": [["Nb", "4f", "1/3", "2/3", 0.0634], ["Fe", "6h", 0.8286, 0.6572, 0.25], ["Ge", "2a", 0, 0, 0]], "relaxed_in": "r²SCAN", "starting_structure": "a calculated one from the Open Quantum Materials Database"}, "ground_state": {"method": "r²SCAN", "program": "dft", "energy_above_hull_meV_per_atom": 19, "band_gap_eV": 0.0, "magnetic_order": "antiferromagnetic"}, "run_times": {"this_property": ["HSE06 single point with band energies (12 atoms, 144 k-points, bands at 8 k-points, spin-polarised): 3.0 min on 16 vCPUs (AMD EPYC).", "HSE06 single point (12 atoms, 144 k-points, spin-polarised): 59 s on 16 vCPUs (AMD EPYC).", "Together these used 63 vCPU-minutes."]}}